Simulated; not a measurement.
{"formula": "Co(NO3)2·2H2O", "space_group": "P2_1/c", "property": "magnetic ground state among collinear orders", "method": {"name": "r²SCAN+U+rVV10 (U = 2.3 eV on Co)", "program": "dft", "known_error": "On oxides and halides with a U in our tests, it told rightly whether a magnet has a net moment or is an antiferromagnet in 158 of 184, missed measured ordered moments by 0.3 μB on average, and gave an order to 10 of 11 that really have none. Its competing phases and elements may have used one too. Put on one zero, their energies agreed within 0.13 meV per atom in nine of ten, but about one magnetic run in fifty ended in another state."}, "notes": ["The moments are spins alone, and a site's is that within a sphere whose radius is about 0.4 of its atom's shortest bond.", "In our tests on oxides, the gap in r²SCAN with a U missed measured ones by 0.5 eV on average, and was about as often too wide as too narrow."], "caution": "Some of these results are doubtful; see the notes after them.", "values": {"magnetic_order": "antiferromagnetic", "kind_of_order_is_decided_in_this_method": true, "net_moment_μB_per_formula_unit": 0.0, "site_moments_μB": {"Co": [2.62, -2.62]}, "list_of_orders": [{"order": "spins opposed in all of the Co–Co pairs at 5.59 Å, all at 5.82 Å, all at 5.89 Å and none at 5.93 Å", "energy_meV_per_magnetic_atom": -7.3}, {"order": "the ground state's order (spins opposed in none of the Co–Co pairs at 5.59 Å, all at 5.82 Å, none at 5.89 Å and all at 5.93 Å)", "energy_meV_per_magnetic_atom": -7.2}, {"order": "spins opposed in all of the Co–Co pairs at 5.59 Å, half at 5.82 Å, all at 5.89 Å and half at 5.93 Å", "energy_meV_per_magnetic_atom": -3.7}, {"order": "spins opposed in all of the Co–Co pairs at 5.59 Å, half at 5.82 Å, none at 5.89 Å and half at 5.93 Å", "energy_meV_per_magnetic_atom": -3.7}, {"order": "parallel spins", "energy_meV_per_magnetic_atom": 0}]}, "structure": {"cell": {"a": 5.59, "b": 8.491, "c": 7.953, "beta": 132.28}, "sites": [["Co", "2a", 0, 0, 0], ["N", "4e", 0.0843, 0.1999, 0.3475], ["H", "4e", 0.3705, -0.0128, 0.7788], ["H", "4e", 0.4648, 0.6112, 0.1677], ["O", "4e", 0.0418, 0.5728, 0.267], ["O", "4e", 0.0493, 0.7387, 0.5894], ["O", "4e", 0.3232, 0.242, 0.8939], ["O", "4e", 0.4909, 0.0119, 0.2552]], "relaxed_in": "r²SCAN+U+rVV10 (U = 2.3 eV on Co)", "starting_structure": "a calculated one from the Materials Project"}, "ground_state": {"method": "r²SCAN+U+rVV10", "program": "dft", "energy_above_hull_meV_per_atom": 0}, "notes_on_the_results": {"notes": ["By their coarse meshes of k-points, the list's energies can be several meV off.", "Spins are parallel out to 5.59 Å, and opposed in all of the Co–Co pairs at 5.82 Å and in none at 5.89 Å. The spins form alternating (010) layers, 4.2 Å apart.", "This is the lowest state found from 14 collinear starts. The list's distances and energies, per Co, are from rougher runs with fewer k-points, on the structure relaxed from parallel spins. With the two compared states relaxed and with the full k-points, this state lies 7.3 meV per Co below parallel spins. The order that is lowest in the list has no final run to set against this one, so the pattern of the opposed spins is in doubt. The list leaves out further states, from −3.6 up.", "The electrons with a U may settle in several states, and this is the lowest that a search found in this cell."]}}